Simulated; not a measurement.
{"formula": "KAgNpS3", "space_group": "Cmcm", "property": "electronic permittivity and Born charges", "method": {"name": "HSE06 perturbation theory, with the ions held, on the structure from r²SCAN, in its magnetic order", "program": "dft", "known_error": "In our tests of HSE06 on 15 magnetic insulators, beside four in which it gave no value or didn't finish, the electronic permittivity was typically 6% from the measured one, and no crystal's mean error was much over 10%, except in two compounds of Eu, whose values were 20 and 51% too high."}, "notes": ["The indices and the reflectance, at normal incidence, hold well below the gap and above the vibrations, and the polarisability is by Clausius and Mossotti's relation. A single permittivity is a mean over directions, and the single index and the reflectance follow from the mean electronic permittivity. The principal indices are listed lowest first, and the birefringence is their spread.", "Tensors have x along a and y in the plane of a and b, and a Born tensor is that of the atom at its site's listed position, with a row for each direction of the field. An element's sites are numbered in the structure's order.", "The structure's stability wasn't tested in HSE06.", "The values leave out spin–orbit coupling.", "The remaining notes are on the crystal's structure and ground state.", "A partly filled 5f shell has several states in r²SCAN, and a calculation can end in one that is up to 0.1 eV per atom above the lowest, with another gap and another ranking of the magnetic orders.", "The ground state's moments on neptunium are the spins alone, without the orbital moments that spin–orbit coupling brings. The real moments on neptunium, and their order, may be quite different, or they may vanish.", "r²SCAN puts the filled 5f levels of neptunium too high and the empty ones too low, so the real gap may be much wider than r²SCAN's.", "With spin–orbit coupling a gap in r²SCAN is usually too narrow, so it needn't be nearer the real one than the gap without.", "r²SCAN can choose the wrong magnetic order, or give one to a crystal that really has none."], "caution": "Some of these results are doubtful; see the notes after them.", "values": {"electronic_permittivity": 5.41, "refractive_index": 2.33, "principal_refractive_indices": [1.953, 2.488, 2.495], "birefringence": 0.542, "reflectance_below_the_gap": 0.159, "electronic_polarisability_Å3_per_formula_unit": 21.5, "electronic_permittivity_tensor": [[6.19, 0, 0], [0, 3.81, 0], [0, 0, 6.23]], "born_charges_e": [{"site": "K", "mean": 1.38, "tensor": [[1.11, 0, 0], [0, 1.76, 0], [0, 0, 1.26]]}, {"site": "Ag", "mean": 0.32, "tensor": [[0.4, 0, 0], [0, 0.25, 0], [0, 0, 0.3]]}, {"site": "Np", "mean": 4.59, "tensor": [[6.27, 0, 0], [0, 1.91, 0.14], [0, -0.14, 5.59]]}, {"site": "S1", "mean": -2.18, "tensor": [[-1.39, 0, 0], [0, -0.93, 0], [0, 0, -4.24]]}, {"site": "S2", "mean": -2.05, "tensor": [[-3.2, 0, 0], [0, -1.5, 0.08], [0, 0.37, -1.45]]}]}, "structure": {"cell": {"a": 4.104, "b": 14.027, "c": 10.491}, "sites": [["K", "4c", 0, 0.2612, 0.25], ["Ag", "4c", 0, 0.5465, 0.25], ["Np", "4a", 0, 0, 0], ["S", "4c", 0, 0.9382, 0.25], ["S", "8f", 0, 0.3743, 0.5404]], "relaxed_in": "r²SCAN", "starting_structure": "a measured one from the Crystallography Open Database"}, "ground_state": {"method": "r²SCAN", "program": "dft", "energy_above_hull_meV_per_atom": 0, "magnetic_order": "ferromagnetic", "kind_of_order_is_decided_in_this_method": false}, "notes_on_the_results": {"notes": ["Where the gap without exact exchange is narrow or closed, as it is here, HSE06's electronic permittivity can be far off.", "The remaining notes are on the crystal's structure and ground state.", "The magnetic order is undecided, since the lowest states are too close to rank with confidence."]}, "run_times": {"this_property": ["HSE06 single point (12 atoms, 48 k-points, spin-polarised): 6.3 min on 16 vCPUs (AMD EPYC).", "HSE06 DFPT permittivity and Born charges with their ground state (12 atoms, 48 k-points, spin-polarised): 32 min on 32 vCPUs (AMD EPYC).", "Together these used 19 vCPU-hours."]}}